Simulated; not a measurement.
{"formula": "Na2MnGeS4", "space_group": "I-4", "property": "magnetic ground state among collinear orders", "method": {"name": "r²SCAN", "program": "dft", "known_error": "On insulators without a U in our tests, it told rightly whether a magnet has a net moment or is an antiferromagnet in 124 of 135, missed measured ordered moments by 0.4 μB on average, and gave an order to 9 of 22 that really have none. Its competing phases and elements may have used any of our builds. Put on one zero, their energies agreed within 0.13 meV per atom in nine of ten, but about one magnetic run in fifty ended in another state."}, "notes": ["The moments are spins alone, and a site's is that within a sphere whose radius is about 0.4 of its atom's shortest bond."], "caution": "Some of these results are doubtful; see the notes after them.", "values": {"magnetic_order": "antiferromagnetic", "kind_of_order_is_decided_in_this_method": true, "net_moment_μB_per_formula_unit": 0.0, "site_moments_μB": {"Mn": [4.17, -4.17]}, "list_of_orders": [{"order": "the ground state's order (spins opposed in none of the Mn–Mn pairs at 6.40 Å and all at 6.46 Å)", "energy_meV_per_magnetic_atom": -10.8}, {"order": "spins opposed in all of the Mn–Mn pairs at 6.40 Å and half at 6.46 Å", "energy_meV_per_magnetic_atom": -7.4}, {"order": "spins opposed in half of the Mn–Mn pairs at 6.40 Å and half at 6.46 Å", "energy_meV_per_magnetic_atom": -6.6}, {"order": "parallel spins", "energy_meV_per_magnetic_atom": 0}]}, "structure": {"cell": {"a": 6.399, "c": 9.203}, "sites": [["Na", "2a", 0, 0, 0], ["Na", "2c", 0, 0.5, 0.25], ["Mn", "2b", 0, 0, 0.5], ["Ge", "2d", 0, 0.5, 0.75], ["S", "8g", 0.1876, 0.2723, 0.6225]], "relaxed_in": "r²SCAN", "starting_structure": "a calculated one, made by putting other elements into a structure from the Materials Project or the Crystallography Open Database and relaxing it with the learned potential PET-OMat"}, "ground_state": {"method": "r²SCAN", "program": "dft", "energy_above_hull_meV_per_atom": 14}, "notes_on_the_results": {"notes": ["By their coarse meshes of k-points, the list's energies can be several meV off.", "The crystal's relaxation began in space group C2 with 8 atoms in the primitive cell, and ended within 0.03 Å of the higher symmetry of space group I-4.", "Spins are parallel out to 6.40 Å, and opposed in all of the Mn–Mn pairs at 6.45 Å and in none at 9.05 Å. The spins form alternating (001) layers, 4.6 Å apart. With its spins parallel, the net moment is 5.00 μB per formula unit, which counts the spin outside the spheres too.", "This is the lowest state found from four collinear starts. The list's distances and energies, per Mn, are from rougher runs with fewer k-points, on the structure relaxed from parallel spins. With the two compared states relaxed and with the full k-points, this state lies 10.8 meV per Mn below parallel spins.", "Without a U, the gap in r²SCAN of a compound with moments on an open d shell can be several times too narrow."]}}